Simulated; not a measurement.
{"formula": "Sc2MnRu3", "space_group": "P6_3/mmc", "property": "altermagnetism and spin splitting", "method": {"name": "r²SCAN", "program": "dft", "known_error": "Its classing of a given order agreed with a second analysis for all 137 antiferromagnets in our tests, so it is as sure as the calculated order and structure."}, "notes": ["The remaining notes are on the crystal's structure and ground state.", "r²SCAN can give a metal moments that are too large, or that the real one lacks, and can choose the wrong order."], "caution": "The crystal's structure or ground state is in some doubt; see the notes after the results.", "values": {"is_altermagnet": false, "largest_spin_moment_within_a_sphere_μB": 3.18, "best_other_order_less_best_altermagnet_meV_per_magnetic_atom": -57}, "structure": {"cell": {"a": 5.209, "c": 8.196}, "sites": [["Sc", "4f", "1/3", "2/3", 0.068], ["Mn", "2a", 0, 0, 0], ["Ru", "6h", 0.8281, 0.6562, 0.25]], "relaxed_in": "r²SCAN", "starting_structure": "a calculated one from the Alexandria database"}, "ground_state": {"method": "r²SCAN", "program": "dft", "energy_above_hull_meV_per_atom": 19, "magnetic_order": "antiferromagnetic"}, "notes_on_the_results": {"notes": ["In the calculated order, spins are opposed in all of the Mn–Mn pairs at 4.10 Å and in 2/3 at 5.21 Å. The real crystal's pattern can be another.", "It isn't an altermagnet, since a translation takes one spin's atoms to the other's, which makes the two spins' bands the same at every k-point. Of the orders that were searched, the best altermagnet lies 57 meV per Mn higher. That compares the best order of each sort on the structure and k-points of the search's rougher runs, and so leaves out what each gains by relaxing.", "The remaining notes are on the crystal's structure and ground state.", "A non-collinear magnetic order, of which none was calculated, is likely to be lower.", "In its magnetic order, a distortion shifts atoms by up to 0.02 Å, which is averaged out in the structure that is given."]}}